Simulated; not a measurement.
{"formula": "BaAu6Si2", "space_group": "P4/mmm", "property": "orbital make-up of the electronic states", "method": {"name": "r²SCAN, with Löwdin's projections of the states", "program": "our DFT code", "known_error": "In our tests on 61 crystals, our DFT code and VASP agreed within 0.05 eV on a centre and 1 point on a share nine times in ten, but another choice of orbitals often changes a share by 10 to 60% of itself, and typically moves a centre by 0.1 eV, or by 0.3 for an early metal's d and 0.7 for a metal's p."}, "notes": ["Our DFT code projects the states on free atoms' orbitals, made orthogonal by Löwdin's method, and our own script averages over energy, so counts and shares are approximate.", "A shell's centre is the mean energy of the middle 80% of its filled states, over all its element's atoms, and its marks are the means around their 10% and 90% points. Its count includes its share of the bonds, so a formally empty shell has one too.", "Energies are from the Fermi level, and states are counted down to −12 eV, or −17 for Ba 5p and Si 3p. A shell may have gaps between its marks, so its centre is a mean and needn't be a level. Weight in a distant band can pull a mark far out, and the centre too.", "Densities of states are of both spins, and are converged to about 5%, except beside narrow peaks and in dips. Those at the Fermi level are averaged over about 0.1 eV, so beside a steep edge they take in its tail.", "The empty d shell of Ba is projected on for the shares, and not for the counts.", "The d shell of Ba is wide enough to take in part of the neighbours' states, so its weight at the Fermi level can be too high.", "These states are calculated without spin–orbit coupling, which would split Au 5d and Ba 5p."], "caution": "Some of these results are doubtful; see the notes after them.", "structure": {"cell": {"a": 4.618, "c": 9.811}, "sites": [["Ba", "1a", 0, 0, 0], ["Au", "1c", 0.5, 0.5, 0], ["Au", "1d", 0.5, 0.5, 0.5], ["Au", "4i", 0, 0.5, 0.3269], ["Si", "2h", 0.5, 0.5, 0.2412]], "relaxed_in": "r²SCAN", "starting_structure": "a calculated one from the Alexandria database"}, "values": {"filled_shells": {"Ba 5p": {"electrons_per_atom": 6.0, "centre_eV": -14.29, "lower_mark_eV": -14.4, "upper_mark_eV": -14.2}, "Au 5d": {"electrons_per_atom": 9.7, "centre_eV": -4.75, "lower_mark_eV": -6.5, "upper_mark_eV": -3.3}, "Si 3p": {"electrons_per_atom": 3.4, "centre_eV": -4.04, "lower_mark_eV": -7.4, "upper_mark_eV": -0.9}}, "states_at_the_fermi_level_per_eV_per_atom": 0.25, "mean_states_per_eV_per_atom_in_ranges_from_the_fermi_level": {"−1.5 to 0 eV": 0.27, "−0.3 to 0 eV": 0.26, "0 to 0.3 eV": 0.26, "0 to 1.5 eV": 0.34}, "shares_at_the_fermi_level_percent": {"Si 3p": 25, "Ba 5d": 17, "Au 5d": 15, "the rest": 43}, "states_at_the_fermi_level_per_eV_per_atom_of_its_element": {"Ba 5d": 0.38, "Au 5d": 0.056, "Si 3p": 0.28}}, "ground_state": {"method": "r²SCAN", "program": "our DFT code", "energy_above_hull_meV_per_atom": 99, "magnetic_order": "none"}, "notes_on_the_results": {"notes": ["Within 1.5 eV of the Fermi level the density of states, per eV and atom and averaged over about 0.1 eV, is highest (0.48) at the upper end of that range. Within 1.5 eV of the Fermi level it is lowest (0.21) at −0.90 eV.", "The rest of the states lies in shells that aren't named, such as most elements' outer s, or in no orbital, as between the atoms. At the Fermi level it is so large that the named shells are a poor description. Most metals' empty p shells aren't projected on, so their neighbours' counts and shares take in part of that weight."]}, "run_times": {"this_property": ["Our DFT code, r²SCAN single point with density of states, 2 runs (9 atoms, 256 k-points, 1,372-point k-mesh for the density of states): 19 to 28 s each on 16 vCPUs (Intel Xeon).", "Of these, the runs added for the analysis of the shells (methods run: r²SCAN) used 5.1 vCPU-minutes.", "Of these, the runs added for the analysis of the Fermi level (methods run: r²SCAN) used 7.5 vCPU-minutes.", "A calculation may also rest on runs that weren't added for it."]}}